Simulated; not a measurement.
{"title": "A matched pair for the selective deposition of Mo: Mo(cht)(CO)₃, with no inhibitor, on Mo(110) and on SiO₂", "precursor": "Mo(cht)(CO)₃ [tricarbonyl(cycloheptatriene)molybdenum]", "co-reactant": "H₂ [hydrogen]", "series": ["Selective deposition: Mo(cht)(CO)₃ [tricarbonyl(cycloheptatriene)molybdenum], with no inhibitor, on two surfaces. The first is each member in turn, and the second is amorphous SiO₂ with 4.1 OH per nm²", "Selective deposition: each precursor, with no inhibitor, on two surfaces. The first is bare Mo(110), and the second is amorphous SiO₂ with 4.1 OH per nm²", "Selective deposition: Mo(cht)(CO)₃ [tricarbonyl(cycloheptatriene)molybdenum], with no inhibitor, on two surfaces. The first is bare Mo(110), and the second is each member in turn"], "method": "Plane-wave PAW DFT, on periodic slabs. Learned potentials quenched any glass and proposed the poses and paths, and r²SCAN+rVV10 refined the lowest, so it gives the structures, bond lengths and charges. The other functionals' energies are single points on those structures, with hybrids only where the slab has a gap. A lower pose or path may exist, and only a few sorts of first reaction were searched.", "known_errors": "Such calculations failed our test of whether they predict a measured selectivity. A kinetic rule, which we fixed beforehand, turned their energies into a call of growth on one surface, on the other, or with no selectivity. It was right for 22 of 50 published cases (44%), where always saying “no selectivity” is right for 25. Of the 25 selective cases it got 6 and had 3 backwards, and it called 9 of the other 25 selective. Where all the functionals agreed it was right for 19 of 38. On 24 further cases it got 11, as does that same guess. This tests the slabs, the energies and that rule together, and says nothing of any one energy's accuracy. The simpler comparisons of rates that are given here weren't tested themselves, and neither they nor the methods' agreement should be read as a forecast of whether or where a film grows. Each surface is one small, ideal patch, which is taken to stay as it is. A rate is that of the most reactive site that was found, however scarce, so a face with few such sites can seem as reactive as one with many. Steps, grain boundaries, dirt, later reactions, the precursor's decomposition in the gas and the growth of nuclei are left out, so a ratio of first steps' rates isn't a film's selectivity. This method's transition states missed our check against measurements: r²SCAN+rVV10 put 18 of 19, mostly of small molecules on silicon and metals, lower against the gas than experiments do, and was off by 0.38 eV on average (76% of their mean size, or 3.7 decades in a rate at 250 °C), and rev-vdW-DF2 by 0.30 eV (59%). A second check judged r²SCAN+rVV10's mean errors by pass marks that we fixed beforehand. Its measurements are mostly of small molecules, and its desorptions mostly of weakly bound ones, near 200 K. The 55 free-energy barriers to desorption from metals were 22% off, mostly too high, which passes, but is no better than guessing one value for all (rev-vdW-DF2 was 30% off, mostly too low, and misses). Without Au and Ag r²SCAN+rVV10's error is 32%, which would miss. The 31 on bare oxides and graphite were 18% off, which passes (rev-vdW-DF2 was 29% off, and misses). The 20 prefactors of desorption were 1.5 decades off, mostly too high, which only just passes, but is no better than guessing one value for all. The 16 free-energy barriers to a first reaction on metals were 26% off, mostly too low, which misses (rev-vdW-DF2 was 26% off, mostly too low, and misses). The 14 free-energy barriers to a layer's decomposition on metals were 51% off, mostly too high, which misses, and is no better than guessing one value for all (rev-vdW-DF2 was 50% off, and misses). The worst was four times too high, in a perfect layer that left its fragments no free site, and 3 more layers gave no value. The 10 chances that a precursor reacts at a collision were 4.2 decades off, too high in 8, which misses, and is no better than guessing one value for all (rev-vdW-DF2 was 4.0 decades off, too high in 8, and misses). About half of those references are our estimates from the dose that saturates a face, whereas the calculation is for its best site. The 12 chances that H₂ or CH₄ reacts at a collision with a metal were 1.6 decades off, too high in 12, which passes (rev-vdW-DF2 was 1.0 decades off, too high in 10, and passes). The 43 full layers' densities were 27% off, which misses. On metals the outcome was right for 42 of 43 molecules that react on heating, and 18 of 27 that leave whole, which misses. Another 5 of its slowest cases hadn't ended. No rate was checked for a precursor of Mo, Ru or Hf, on a native oxide, or for any precursor on a layer. The SiO₂ slab isn't in its lowest form. The values here count from the slab as it was prepared, unless they say otherwise.", "definitions": "Energies are electronic ones, in eV, with no zero-point term. A binding energy, a top and a reaction energy count from the surface and the molecule apart, and are negative where they lie lower. A reaction's top is its highest saddle, or what stands in for one, and its products may lie higher still. Its barrier is that top above the whole molecule's bound state, as it's given. No barrier was searched between that state and the gas or a path's start, so the desorption barrier is taken as the binding's size. A reaction's values are those of the site where its path was followed, and its product may lie lower at another. A table of the fastest reaction's rates takes each method's own fastest at each temperature. A star marks what is bound to the surface, and ·H a molecule or ligand that has taken up a hydrogen.", "rates": {"about": "Rates are by transition-state theory, from each named method's energies on r²SCAN+rVV10's structures, with a value for each temperature. The spread is the range of the methods' logarithms. rev-vdW-DF2 and optB88-vdW are close kin, so their agreement shows little. Gases are ideal, with their translation, rigid rotation, symmetry number and spin. Calculated vibrations are r²SCAN+rVV10's harmonic ones, of the whole molecule and of the surface's light atoms that it engages. A small imaginary one counts as real, and any under 50 cm⁻¹ is raised to that. Estimated vibrations come from a rule of ours, which turns a gas's rigid motions into soft vibrations and is fitted to calculated ones, so their prefactors are only typical ones. On 919 calculated states, most of them outside that fit, it misses the free energy's thermal part by 12% on average (about 13-fold in a rate at 280 °C), and by far more with bulky ligands, so it's shifted to match a like calculated state where there is one. Where H₂ meets a precursor's fragment, the estimate for a top or an added product is instead the median of the like calculated ones, which misses those by 7% on average. Every site is taken to cover 0.2 nm², to match the calculated one, to ignore its neighbours and to trap each molecule that strikes it while it's empty. Desorption follows from that by detailed balance. “At once” marks a constant over kT/h, about 10¹³ s⁻¹, where this theory fails and no spread is given. A reaction's rate is how fast an unreacted site is converted for good, if that were its only reaction. A product can fall back until its by-product leaves, or until a further step uses it up, which is assumed to take a second. Only the time that a site spends unreacted is counted, so a rate can exceed that step's. An H atom that splits off an arriving molecule on a metal is assumed not to return. The rate includes the wait for a molecule, so it can't exceed the collisions, and methods that all reach that limit may still differ on the barrier. Tunnelling, other conformers and a weakly bound molecule's free gliding are left out, so the spread isn't the whole error. These are single steps on an ideal face, and not rates of growth.", "celsius": [150, 250, 350], "pressures_Pa": {"precursor": 10, "co-reactant": 100}}, "surfaces": {"Mo(110)": {"is": "bare Mo(110)", "work_function_eV": {"r²SCAN+rVV10": 4.74}}, "SiO₂": {"is": "amorphous SiO₂ with 4.1 OH per nm²", "note": "This is one patch of 1.5 nm² of one glass, whose sites differ from each other and from other patches'. It has strained small rings, and hollows about 5 Å deep.", "slab's_band_edges_from_the_vacuum_eV": {"r²SCAN+rVV10": {"highest_filled": -8.15, "lowest_empty": -1.93}, "HSE06-D3(BJ)": {"highest_filled": -9.09, "lowest_empty": -1.75}}}}, "precursor_on_the_clean_surfaces": {"Mo(110)": {"cell": "1.12 nm², 64 atoms before the gas, 3×3 k-points and 540 eV", "doubts": ["Some of these results are doubtful; see the notes after them."], "whole_molecule": {"held_by": "4 bonds between its Mo and the face's Mo, 10 bonds between its C and the face's Mo and 4 bonds between its O and the face's Mo", "shortest_distances_Å": {"its Mo to the face's Mo": 2.72, "its C to the face's Mo": 2.2, "its O to the face's Mo": 2.12}, "its_most_stretched_bond": "Mo–C, by 48%", "bader_charge_of_the_bound_molecule_e": -2.9, "binding_energy_eV": {"r²SCAN+rVV10": -5.95, "rev-vdW-DF2": -5.33, "optB88-vdW": -4.95, "spread": "1.00 eV (17%)"}, "vibrations": "calculated", "desorption": {"log10_prefactor_per_second_at_250_C": 20.7, "log10_rate_constant_per_second": {"r²SCAN+rVV10": [-52.1, -38.1, -28.7], "rev-vdW-DF2": [-44.7, -32.1, -23.7], "optB88-vdW": [-40.2, -28.5, -20.6], "spread": [11.9, 9.6, 8.1]}}}, "fastest_reaction_by_r²SCAN+rVV10_at_250_C": {"equation": "Mo(cht)(CO)₃ → Mo(cht)(CO)₂* + CO*", "doubts": ["Some of these results are doubtful; see the notes after them."], "sort": "scission of its Mo–CO bond", "lengths_at_its_top_Å": {"Mo–C, parting": 2.58}, "bader_charge_of_the_gas's_atoms_at_its_end_e": -3.26, "barrier_eV": {"r²SCAN+rVV10": 0.34, "rev-vdW-DF2": 0.39, "optB88-vdW": 0.3, "spread": "0.09 eV (26%)"}, "top_eV": {"r²SCAN+rVV10": -5.6, "rev-vdW-DF2": -4.94, "optB88-vdW": -4.64, "spread": "0.96 eV (17%)"}, "reaction_energy_eV": {"r²SCAN+rVV10": -6.26, "rev-vdW-DF2": -5.57, "optB88-vdW": -5.29, "spread": "0.97 eV (15%)"}, "vibrations": "calculated", "log10_prefactor_per_second_at_250_C": 12.4, "notes_on_the_results": {"doubts": ["By r²SCAN+rVV10 at 250 °C its product mostly falls back, so its rate rests on the assumed further step, and would be higher if that is quicker, as when its parts move apart on the metal or one of them desorbs.", "One of its bonds parts where no saddle was located, so its saddle is that of another stage.", "Its reaction energy is that of a lower form of the product, to which no way was calculated."]}}, "log10_rate_of_the_fastest_reaction_per_site_per_second": {"r²SCAN+rVV10": [2.4, 2.0, 1.6], "rev-vdW-DF2": [1.5, 1.2, 1.0], "optB88-vdW": [2.7, 2.2, 1.8], "spread": [1.2, 1.0, 0.8]}, "notes_on_the_results": {"doubts": ["The bound molecule has a bond far longer than in the gas (Mo–C, by 48%), so it's only loosely called whole. Its binding, and the barriers that count from it, are those of a molecule that has already opened or partly come apart."]}}, "SiO₂": {"cell": "1.45 nm², 101 atoms before the gas, 1×1 k-points and 540 eV", "doubts": ["The loss of its triene wasn't among the sorts that were searched, and might be faster than any that is given."], "whole_molecule": {"held_by": "2 hydrogen bonds between its O and the face's H", "shortest_distances_Å": {"its O to the face's H": 1.8}, "its_most_stretched_bond": "Mo–C, by 3%", "bader_charge_of_the_bound_molecule_e": 0.03, "binding_energy_eV": {"r²SCAN+rVV10": -1.15, "rev-vdW-DF2": -1.04, "optB88-vdW": -1.39, "HSE06-D3(BJ)": -1.27, "ωB97M-V": -1.16, "spread": "0.35 eV (30%)"}, "vibrations": "calculated", "desorption": {"log10_prefactor_per_second_at_250_C": 19.2, "log10_rate_constant_per_second": {"r²SCAN+rVV10": [6.8, 9.2, 10.8], "rev-vdW-DF2": [8.1, 10.3, 11.7], "optB88-vdW": [4.0, 6.9, 8.8], "HSE06-D3(BJ)": [5.3, 8.0, 9.8], "ωB97M-V": [6.7, 9.1, 10.7], "spread": [4.1, 3.4, 2.9]}}}, "fastest_reaction_by_r²SCAN+rVV10_at_250_C": {"equation": "O–H* + Mo(cht)(CO)₃ → O–Mo(CO)₃(cht·H)*", "doubts": ["Some of these results are doubtful; see the notes after them."], "sort": "addition of the face's O–H to its cht ligand and its Mo", "lengths_at_its_top_Å": {"O–H, parting": 1.39, "H–C, forming": 1.4, "Mo–O, forming": 3.32}, "bader_charge_of_the_gas's_atoms_at_its_end_e": 0.75, "barrier_eV": {"r²SCAN+rVV10": 1.2, "rev-vdW-DF2": 1.09, "optB88-vdW": 1.13, "HSE06-D3(BJ)": 1.25, "ωB97M-V": 1.19, "spread": "0.16 eV (13%)"}, "top_eV": {"r²SCAN+rVV10": 0.05, "rev-vdW-DF2": 0.05, "optB88-vdW": -0.26, "HSE06-D3(BJ)": -0.03, "ωB97M-V": 0.03, "spread": "0.31 eV"}, "reaction_energy_eV": {"r²SCAN+rVV10": -1.12, "rev-vdW-DF2": -1.01, "optB88-vdW": -1.33, "HSE06-D3(BJ)": -1.15, "ωB97M-V": -1.28, "spread": "0.32 eV (29%)"}, "vibrations": "calculated", "log10_prefactor_per_second_at_250_C": 13.8, "notes_on_the_results": {"doubts": ["By r²SCAN+rVV10 at 250 °C its product mostly falls back, so its rate rests on the assumed further step, and would be higher if that is quicker.", "A path with a saddle 0.14 eV lower was passed over, for its poorer product or its other stages."]}}, "log10_rate_of_the_fastest_reaction_per_site_per_second": {"r²SCAN+rVV10": [-2.2, -4.4, -5.9], "rev-vdW-DF2": [-3.4, -5.5, -6.8], "optB88-vdW": [0.0, -2.3, -4.2], "HSE06-D3(BJ)": [-1.8, -4.1, -5.7], "ωB97M-V": [-1.5, -2.8, -4.5], "spread": [3.4, 3.2, 2.6]}, "other_reactions": [{"equation": "Mo(cht)(CO)₃ → Mo(cht)(CO)₂* + CO", "r²SCAN+rVV10": {"top_eV": 0.68, "reaction_energy_with_the_by_product_in_the_gas_eV": 0.73}}]}}, "co_reactant_on_the_clean_surface": {"Mo(110)": {"cell": "1.12 nm², 64 atoms before the gas, 3×3 k-points and 510 eV", "whole_molecule": {"held_by": "2 bonds between its H and the face's Mo", "shortest_distances_Å": {"its H to the face's Mo": 1.88}, "its_most_stretched_bond": "H–H, by 17%", "bader_charge_of_the_bound_molecule_e": -0.17, "binding_energy_eV": {"r²SCAN+rVV10": -0.5, "rev-vdW-DF2": -0.4, "optB88-vdW": -0.35, "spread": "0.15 eV (30%)"}, "vibrations": "calculated", "desorption": {"log10_prefactor_per_second_at_250_C": 14.5, "log10_rate_constant_per_second": {"r²SCAN+rVV10": [9.2, 10.2, 10.9], "rev-vdW-DF2": [10.3, 11.1, 11.7], "optB88-vdW": [10.9, 11.6, 12.1], "spread": [1.7, 1.4, 1.2]}}}, "fastest_reaction_by_r²SCAN+rVV10_at_250_C": {"equation": "H₂ → H* + H*", "sort": "scission of its H–H bond", "lengths_at_its_top_Å": {"H–H, parting": 1.06}, "bader_charge_of_the_gas's_atoms_at_its_end_e": -0.98, "barrier_eV": {"r²SCAN+rVV10": 0.05, "rev-vdW-DF2": 0.07, "optB88-vdW": 0.08, "spread": "0.03 eV"}, "top_eV": {"r²SCAN+rVV10": -0.45, "rev-vdW-DF2": -0.34, "optB88-vdW": -0.27, "spread": "0.18 eV (40%)"}, "reaction_energy_eV": {"r²SCAN+rVV10": -1.62, "rev-vdW-DF2": -1.41, "optB88-vdW": -1.33, "spread": "0.29 eV (18%)"}, "vibrations": "calculated"}, "log10_rate_of_the_fastest_reaction_per_site_per_second": {"r²SCAN+rVV10": [6.3, 6.2, 6.2], "rev-vdW-DF2": [6.3, 6.2, 6.1], "optB88-vdW": [6.2, 6.2, 6.1], "spread": [0.1, 0.0, 0.1]}}}, "comparison": {"about": "These are calculated steps on ideal slabs, and no forecast of whether or where a film grows, even where the methods agree. A rule that we built on such steps called 22 of 50 published cases of selective deposition rightly (44%), where always saying “no selectivity” gets 25. What follows comes from the same states as the rates above. The precursor's uptake is how often an empty site gains it for at least a second. Where the bound molecule stays that long, every collision is assumed to count, less any that a calculated saddle before that state turns back. Otherwise it's the collisions times the chance of its likeliest reaction that leaves its central atom there. It has a range where a product can fall back or carry that atom off, or where the whole molecule, if it ignored its neighbours, would fill most sites but leaves within a second, as the further step that uses that state up takes a second or no time. Where r²SCAN+rVV10 has a by-product leave within that second, its calculated exit is the further step, and gives no range.", "log10_of_the_precursor's_uptake_on_Mo(110)_over_that_on_SiO₂": {"r²SCAN+rVV10": [6.4, "5.8 to 8.5", "5.7 to 10.0"], "rev-vdW-DF2": ["5.8 to 7.6", "5.8 to 9.6", "5.7 to 11.0"], "optB88-vdW": ["0.0 to 3.7", "2.8 to 6.5", "3.2 to 8.3"], "spread": [6.4, 3.1, 2.7]}, "at_250_C": "By r²SCAN+rVV10, on Mo(110) the precursor binds by 5.9 eV and stays, and is assumed to be taken up at every collision, which is an upper limit, as any barrier on its way in is left out. On Mo(110) its bound state already has a bond far longer than in the gas, and so is partly reacted. On SiO₂ the precursor is taken up by reacting (O–H* + Mo(cht)(CO)₃ → O–Mo(CO)₃(cht·H)*), at about 10^-4 s⁻¹, or at about 10^-2 s⁻¹ if that product, which can fall back, is used up at once. On SiO₂ that reaction may have an easier way than the one that is given, so the rate may be too low. Its calculated uptake is at least tenfold faster on Mo(110) by all 3 methods."}, "run_times": {"about": "Measured hours of all the calculations that this pair draws on, most of which other records share. A card is a GPU.", "programs": ["dft", "dft", "PET-MAD-S 1.6.0", "simple-dftd3 1.7"], "r²SCAN+rVV10": {"core_hours": 864.15}, "rev-vdW-DF2": {"core_hours": 26.05}, "optB88-vdW": {"core_hours": 28.14}, "HSE06-D3(BJ)": {"core_hours": 26.84, "card_hours": 0.04}, "ωB97M-V": {"core_hours": 121.61, "card_hours": 0.1}, "searches, and other runs": {"core_hours": 217.67, "card_hours": 0.23}}}